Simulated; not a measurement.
{"formula": "NiRh3Ge", "space_group": "Cmcm", "property": "magnetic ground state among collinear orders", "method": {"name": "r²SCAN", "program": "dft", "known_error": "On metals of V to Ni other than oxides and halides in our tests, it told rightly whether a magnet has a net moment or is an antiferromagnet in 82 of 96, made strong magnets' net moments 14% too large on average, and gave moments to 13 of 22 that have no magnetic order. Its competing phases and elements may have used any of our builds. Put on one zero, their energies agreed within 0.13 meV per atom in nine of ten, but about one magnetic run in fifty ended in another state."}, "notes": ["The moments are spins alone, and a site's is that within a sphere whose radius is about 0.4 of its atom's shortest bond.", "A label such as Rh1 counts that element's sites, in the structure's order.", "Plain r²SCAN's moments in the antiferromagnetic metals that we tested were about right where the measured ones are large, but 1 to 2 μB too high where those are about 2 μB or less. Plain r²SCAN also gives moments, small or large, to many metals that have no magnetic order."], "caution": "Some of these results are doubtful; see the notes after them.", "values": {"magnetic_order": "antiferromagnetic", "kind_of_order_is_decided_in_this_method": true, "net_moment_μB_per_formula_unit": 0.0, "site_moments_μB": {"Ni": [0.87, -0.87], "Rh1": [0.17, -0.17], "Rh2": [0.23, -0.23], "Rh3": [0.26, -0.26]}, "list_of_orders": [{"order": "the ground state's order (spins opposed in all of the Rh3–Rh3 pairs at 2.78 Å, all of the Rh1–Rh3 pairs at 2.78 Å, none at 2.83 Å, none of the Ni–Ni pairs at 4.00 Å and none at 4.32 Å)", "energy_meV_per_magnetic_atom": -2.3}, {"order": "parallel spins (0.4 μB on Rh)", "energy_meV_per_magnetic_atom": 0}, {"order": "spins opposed in all of the Rh3–Rh3 pairs at 2.78 Å, all of the Rh1–Rh3 pairs at 2.78 Å, none at 2.83 Å, none of the Ni–Ni pairs at 4.00 Å and all at 4.32 Å", "energy_meV_per_magnetic_atom": 19.6}]}, "structure": {"cell": {"a": 3.959, "b": 16.847, "c": 3.939}, "sites": [["Ni", "4c", 0, 0.1509, 0.25], ["Rh", "4c", 0, 0.5578, 0.25], ["Rh", "4c", 0, 0.7492, 0.25], ["Rh", "4c", 0, 0.9438, 0.25], ["Ge", "4c", 0, 0.3477, 0.25]], "relaxed_in": "r²SCAN", "starting_structure": "a calculated one from the Alexandria database"}, "ground_state": {"method": "r²SCAN", "program": "dft", "energy_above_hull_meV_per_atom": 43}, "notes_on_the_results": {"notes": ["By their coarse meshes of k-points, the list's energies can be several meV off.", "Spins are parallel out to 4.35 Å, and opposed in all of the Ni–Ni pairs at 5.45 Å and in none at 5.59 Å. The spins form (010) layers 3.3 to 5.1 Å apart, two up and two down.", "This is the lowest state found from 36 collinear starts. The list's distances and energies, per Ni, are from rougher runs with fewer k-points, on the structure relaxed from parallel spins. With the two compared states relaxed and with the full k-points, this state lies 12.2 meV per Ni below parallel spins. The list leaves out further states, from +24 up."]}}